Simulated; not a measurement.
{"formula": "LuPb2", "space_group": "I4/mmm", "property": "Bader charges", "method": {"name": "r²SCAN, with Bader's analysis of the density", "program": "our DFT code", "known_error": "In our tests on over 100 crystals, our DFT code's and VASP's mean charges of an element differed by 0.01 e in the median, and by about 0.3 e at most, in perchlorates, where our DFT code's match a calculation with all the electrons."}, "notes": ["A Bader charge is not an oxidation state: in a salt it's usually smaller, and in an alloy it also counts how the atoms share the space.", "Our own script averages the atoms' charges, and gives any maximum of the density on a bond between two like atoms of a non-metal or metalloid to those atoms.", "Electrons between the atoms, as in an electride, count as an atom's unless the density has a maximum there.", "The values leave out spin–orbit coupling."], "values": {"mean_charges_e": {"Lu": 1.39, "Pb": -0.7}, "mean_basin_volumes_Å3": {"Lu": 18.7, "Pb": 32.6}}, "structure": {"cell": {"a": 3.922, "c": 10.902}, "sites": [["Lu", "2a", 0, 0, 0], ["Pb", "4e", 0, 0, 0.3386]], "relaxed_in": "r²SCAN", "starting_structure": "a calculated one from the Materials Project"}, "ground_state": {"method": "r²SCAN", "program": "our DFT code", "energy_above_hull_meV_per_atom": 164, "magnetic_order": "none"}, "repeats": [{"of": "Bader's analysis", "report": ["The program critic2 divided VASP's r²SCAN density of our DFT code's structure among the atoms by Bader's method.", "Bader charges, in e, as each element's mean: Lu +1.40 and Pb −0.70."]}], "notes_on_the_results": {"notes": ["The remaining notes are on the crystal's structure and ground state.", "The crystal lies 164 meV per atom above another structure of this formula, one built by analogy with a form of YPb₂, in space group Cmcm."]}, "run_times": {"this_property": ["Our DFT code, r²SCAN single point with Bader charges (3 atoms, 2,700 k-points): 16 s on 4 vCPUs (AMD EPYC)."]}}